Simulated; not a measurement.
{"formula": "Cs2Ti2S9", "space_group": "R3", "property": "band gap", "method": {"name": "HSE06, without phonons or spin–orbit coupling, but for the values that name the coupling", "program": "dft", "known_error": "In our tests on 150 semiconductors to which it gave 1 to 4 eV, HSE06 missed the measured gap by 0.3 eV on average, and was up to about 1 eV too narrow in ionic ones."}, "notes": ["Coordinates of k are in the reciprocal axes of the conventional cell."], "values": {"band_gap_eV": 2.02, "gap_type": "direct", "valence_top_at": "Γ", "conduction_bottom_at": "Γ", "least_direct_gap_eV": 2.02, "band_gap_with_spin_orbit_eV": 2.02}, "structure": {"cell": {"a": 13.528, "c": 19.827}, "sites": [["Cs", "3a", 0, 0, 0], ["Cs", "3a", 0, 0, 0.2342], ["Cs", "3a", 0, 0, 0.5725], ["Cs", "9b", 0.0158, 0.642, 0.4328], ["Ti", "9b", 0.0199, 0.3786, 0.8827], ["Ti", "9b", 0.0201, 0.3418, 0.0455], ["S", "9b", 0.0091, 0.1781, 0.7118], ["S", "9b", 0.0161, 0.4815, 0.6172], ["S", "9b", 0.0244, 0.2013, 0.8792], ["S", "9b", 0.0397, 0.4674, 0.302], ["S", "9b", 0.0573, 0.2453, 0.4693], ["S", "9b", 0.0738, 0.5226, 0.9672], ["S", "9b", 0.1373, 0.4684, 0.7871], ["S", "9b", 0.1603, 0.7755, 0.2352], ["S", "9b", 0.1815, 0.0625, 0.4072]], "relaxed_in": "r²SCAN+rVV10", "starting_structure": "a measured one from the Crystallography Open Database"}, "ground_state": {"method": "r²SCAN+rVV10", "program": "dft", "energy_above_hull_meV_per_atom": 4, "band_gap_eV": 1.24, "magnetic_order": "none"}, "notes_on_the_results": {"notes": ["The valence bands are as high at the zone-boundary point k = (0, 0.5, 1), to within 0.01 eV.", "Spin–orbit coupling doesn't change the gap in r²SCAN on this structure, and so is taken not to change HSE06's."]}, "run_times": {"this_property": ["HSE06 single point with band energies (39 atoms, 2×2×2 k-mesh, bands at 3 k-points): 64 s on 32 vCPUs (AMD EPYC).", "r²SCAN single point, 2 runs (39 atoms): 12 s (3×3×3 k-mesh) and 15 s (50 k-points) on 16 vCPUs (AMD EPYC).", "r²SCAN single point with band energies, 2 runs (39 atoms, 3×3×3 k-mesh): 31 s (bands at 29 k-points) and 40 s (bands at 34 k-points) on 16 vCPUs (AMD EPYC).", "r²SCAN+SOC single point with band energies (39 atoms, 3×3×3 k-mesh, with a search for the band edges over many further k-points): 3.4 min on 16 vCPUs (AMD EPYC).", "Together these used 1.9 vCPU-hours.", "Of these, the runs added for a study of the band edges with spin–orbit coupling (methods run: r²SCAN, r²SCAN+SOC) used 80 vCPU-minutes.", "A calculation may also rest on runs that weren't added for it."]}}